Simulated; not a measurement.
{"material": "amorphous Si₆₀B₂₆Al₁₄ oxide", "nominal_atomic_percent": {"Al": 5.0, "B": 9.29, "O": 64.29, "Si": 21.43}, "how_its_cells_were_made": "The learned potential PET-MAD-S 1.6 cooled 6 melts of about 98 atoms (starting temperature 4100 to 4500 K) at 110 to 120 K/ps, with its pressure corrected to DFT's, to 45% of their starting temperature, and then to 300 K in a few ps. VASP, in r²SCAN+rVV10 without spin, then relaxed each glass's atoms and volume at 0 K. Springs kept the hot anions from pairing. So fast a quench leaves more disorder than a real glass has, and the composition may really crystallise or unmix.", "cell": "Number 1 of 6. One cell's values scatter about the glass's.", "atoms_in_the_cell": {"Al": 5, "B": 9, "O": 63, "Si": 21}, "structure": {"method": "A learned potential's quench, last relaxed in r²SCAN+rVV10 by our DFT code.", "cubic_cell_side_angstrom": 11.268, "positions_angstrom": {"Al": [[7.59, 8.52, 2.37], [2.42, 3.99, 6.23], [3.01, 6.56, 6.0], [10.2, 0.0, 3.67], [0.4, 4.54, 2.33]], "B": [[3.64, 9.67, 8.71], [3.04, 3.01, 1.77], [7.32, 6.59, 0.85], [4.81, 8.06, 7.41], [9.23, 1.78, 5.57], [4.78, 1.47, 7.42], [7.64, 6.58, 9.58], [7.09, 4.09, 1.72], [3.7, 3.2, 8.72]], "O": [[0.77, 4.01, 8.02], [7.67, 0.94, 9.12], [8.04, 8.39, 3.98], [1.45, 0.11, 5.85], [3.44, 3.58, 2.93], [1.56, 5.63, 6.43], [7.74, 3.15, 10.53], [5.8, 1.47, 10.99], [2.77, 10.25, 7.82], [8.73, 2.82, 4.91], [4.82, 9.15, 8.24], [2.77, 7.59, 4.72], [5.87, 3.56, 1.37], [4.51, 2.1, 8.62], [3.21, 3.58, 9.98], [7.35, 10.06, 1.74], [8.6, 7.45, 1.32], [1.63, 9.53, 0.69], [3.78, 7.88, 0.72], [7.95, 3.37, 2.5], [9.81, 3.23, 9.03], [10.63, 7.25, 10.88], [7.5, 7.52, 8.61], [0.13, 1.56, 7.63], [0.14, 6.53, 8.52], [10.1, 9.94, 4.74], [1.91, 7.54, 10.22], [3.76, 1.06, 6.61], [1.42, 2.76, 5.6], [7.07, 6.83, 10.78], [10.24, 5.09, 6.51], [3.61, 10.05, 5.23], [7.46, 5.33, 1.36], [0.02, 10.97, 2.38], [1.62, 5.36, 3.22], [10.51, 1.26, 5.13], [10.62, 3.35, 3.01], [8.68, 0.62, 3.15], [1.92, 9.47, 3.23], [1.86, 3.52, 1.11], [3.43, 3.89, 7.6], [6.17, 1.07, 2.26], [5.89, 7.82, 6.6], [8.35, 5.43, 9.31], [1.03, 5.12, 10.59], [4.18, 6.09, 2.66], [9.05, 5.19, 4.12], [7.92, 6.26, 6.28], [3.37, 9.67, 10.04], [3.75, 2.01, 1.22], [10.98, 8.35, 2.03], [10.09, 7.35, 5.23], [4.48, 8.71, 3.11], [0.82, 2.5, 10.1], [8.38, 8.85, 6.51], [10.63, 5.7, 1.64], [3.48, 5.0, 5.08], [6.05, 1.22, 7.01], [7.49, 3.27, 7.91], [8.66, 1.22, 6.66], [8.21, 0.91, 0.53], [3.74, 7.24, 7.37], [6.27, 7.43, 1.73]], "Si": [[7.37, 1.56, 10.59], [9.17, 8.72, 5.08], [0.01, 2.74, 8.71], [4.65, 7.52, 2.03], [7.63, 0.34, 1.97], [9.3, 5.97, 5.5], [3.17, 5.11, 3.45], [1.77, 3.69, 10.69], [2.93, 10.96, 6.37], [0.79, 9.6, 2.08], [0.62, 1.45, 6.07], [5.4, 2.01, 1.2], [3.18, 8.98, 4.07], [0.27, 5.41, 7.39], [2.68, 8.67, 11.08], [9.13, 3.67, 3.56], [0.61, 6.62, 10.07], [7.44, 7.64, 7.01], [8.32, 3.84, 9.19], [7.46, 1.66, 7.67], [10.24, 7.17, 1.2]]}}, "density": {"method": "The volume that VASP's r²SCAN+rVV10 gave after the learned potential's quench.", "known_error": "It was 4% from the measured density (root mean square) in 45 oxide glasses and dense films.", "g_per_cm3": 2.12}, "thermal_conductivity": {"method": "Calculated by the harmonic theory of Allen and Feldman, in r²SCAN+rVV10 without spin, by our plane-wave PAW DFT code. That relaxed the cell's atoms again at its volume, to 0.003 eV/Å, and found its force constants by perturbation theory, at 500 eV and Γ. They were interpolated to 4×4×4 wavevectors, with the long-ranged forces of the Born charges. A mode's diffusivity sums its couplings to the others by the heat flux, and we gave that sum's delta function a Gaussian's standard deviation of 1.7 meV, which is four spacings of the lower half of the modes. The modes have Bose–Einstein statistics, and the structure is frozen at every temperature. Anharmonicity, the long free paths of sound waves, any electrons' heat and a film's interfaces are left out.", "known_error": "It usually reads low, and it failed its check on films. For about 55 bulk oxide glasses at room temperature, it gave a median 0.8 of the measured value, and 0.65 to 1.1 for eight in ten. About a quarter of those were measured as diffusivities, which we multiplied by our own heat capacities. For 19 oxide and nitride films the median was 0.8 too, but that range was 0.5 to 1.6, and it predicted the changes between one laboratory's films no better than assuming none. In–Zn and In–Ga–Zn oxides read 0.45 to 0.75, and no oxide of Hf or Zr could be checked. Other temperatures are nearly unchecked, and the cold values can be much lower still, as Si₃N₄'s was at 100 K.", "at_300_k_w_per_m_k": 0.736, "along_x_y_and_z_at_300_k_w_per_m_k": [0.728, 0.618, 0.862], "by_temperature_w_per_m_k": {"100 K": 0.367, "150 K": 0.504, "200 K": 0.604, "250 K": 0.678, "300 K": 0.736, "400 K": 0.818, "500 K": 0.87, "600 K": 0.906}}, "dielectric_response": {"method": "Perturbation theory in r²SCAN+rVV10 by our DFT code, on a shifted 2×2×2 mesh, with the ions' part from the harmonic modes at Γ. One soft mode can dominate that part in a cell.", "known_error": "These weren't themselves checked against measurements. In 356 oxide cells both constants were a median 2% above those of a method in VASP, whose static constant erred by about 25% against measured oxides. That one was 1.6 to 1.8 times too high for five of nine films with much La or Zr, and only 0.4 to 0.6 of the four highest measured constants, those of Nb₂O₅, SrTa₂O₆, LaLuO₃ and a bismuth borate.", "electronic_dielectric_constant": 2.14, "static_dielectric_constant": 4.08, "mean_born_charges_e": {"Al": 2.64, "B": 2.28, "O": -1.59, "Si": 3.16}}, "run_times": ["r²SCAN+rVV10 relaxation, perturbation theory with a field and Allen–Feldman sums in our DFT code (98 atoms): 375 s on 16 vCPUs (AMD EPYC)."]}